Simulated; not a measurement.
{"formula": "Dy3CuSiS7", "space_group": "P6_3", "property": "lattice thermal conductivity", "of": {"temperature_K": 300}, "method": {"name": "the phonons' Boltzmann equation with three-phonon, four-phonon and isotope scattering, and wave-like tunnelling between branches, on forces from r²SCAN", "program": "Our DFT code, phono3py 4.13 and FourPhonon 1.3, with our own scripts for the force constants", "known_error": "In our test of r²SCAN near 300 K on 44 crystals that are bonded in three dimensions, it lay typically 13% above single crystals' measured values and 50% above polycrystals', and one in ten was off by a factor of 2."}, "notes": ["The crystal is taken as perfectly ordered, and any mixing of its elements on one kind of site, as in a solid solution, would usually lower the conductivity, and greatly if their masses differ widely.", "The conductivity is a mean over directions, for the perfect lattice as it is at 0 K, whether or not that survives to this temperature.", "The force constants were fitted to the forces in 58 randomly displaced supercells, with Born charges found by perturbation theory in our DFT code with r²SCAN.", "The strongest bonds set the cubic forces' share, which says little of a loosely held atom.", "The carriers' medians are weighted by the heat that each mode carries, and that of the free path needn't be the product of the other two. These medians follow whichever modes still carry the heat, so more scattering can raise them.", "Branches are counted from the lowest at each wavevector.", "The phonons' mesh has 275 wavevectors, and a listed mode's share of the heat is that of all its equivalent wavevectors together. The modes nearest Γ also stand for the longer waves that the mesh misses, so their shares, and those of the lowest frequencies, depend on the mesh.", "Tunnelling between branches is in the conductivity, and is left out of the shares of the heat and of the medians.", "The 4f levels of Dy, which scatter phonons and hold heat in a real crystal, are left out.", "An element's sites are numbered in the order in which the structure lists them.", "Wavevectors q are in the reciprocal axes of the conventional cell.", "Our tests of these vibrations against measurement had no crystal with a partly filled 4f shell in the core.", "The remaining notes are on the crystal's structure and ground state.", "Dy is calculated as trivalent, with its 4f electrons held in the core, so their moment and levels are left out. Its PAW file is pslibrary's, regenerated with an added f projector that was set by agreement with VASP.", "r²SCAN puts Cu's and Ag's filled d levels too high, so such a compound's gap is typically 0.6 to 1.1 eV too narrow, and can close."], "values": {"conductivity_W_per_m_K": 2.1, "conductivity_by_axis_W_per_m_K": {"a": 1.9, "b": 1.9, "c": 2.4}, "isotopically_pure_conductivity_W_per_m_K": 2.1, "conductivity_in_100_nm_grains_W_per_m_K": 1.4, "conductivity_by_axis_within_one_100_nm_grain_W_per_m_K": {"a": 1.2, "b": 1.2, "c": 1.8}, "frequency_below_which_heat_is_carried_in_100_nm_grains_cm-1": {"50%": 44, "90%": 118}, "percent_of_heat_by_the_lowest_three_branches_in_100_nm_grains": 68, "lattice_thermal_diffusivity_mm2_per_s": 1.1, "isochoric_heat_capacity_MJ_per_m3_K": 1.85, "heat_carriers": {"median_free_path_nm": 56, "median_speed_km_per_s": 2.4, "median_lifetime_ps": 16, "percent_of_heat_capacity_that_carries_half_the_heat": 0.35}, "frequency_below_which_heat_is_carried_cm-1": {"50%": 39, "90%": 92}, "percent_of_heat_by_frequency_cm-1": {"0 to 40": 53, "40 to 60": 26, "60 to 80": 9, "80 to 100": 3, "100 to 120": 3, "120 to 140": 1, "140 to 160": 1, "over 160": 5}, "percent_of_heat_by_branch": {"1": 24, "2": 29, "3": 25, "4": 3, "5": 2, "6": 2, "7 to 72": 14}, "modes_that_carry_the_most_heat": [{"branch": 3, "at": "q = (1/5, 0, 1/11)", "equivalent_wavevectors": 12, "frequency_cm-1": 45, "speed_km_per_s": 4.3, "lifetime_ps": 18, "percent_of_heat": 10.1}, {"branch": 3, "at": "q = (1/5, 0, 0)", "equivalent_wavevectors": 6, "frequency_cm-1": 38, "speed_km_per_s": 4.4, "lifetime_ps": 20, "percent_of_heat": 7.5}, {"branch": 2, "at": "q = (1/5, 0, 0)", "equivalent_wavevectors": 6, "frequency_cm-1": 22, "speed_km_per_s": 2.7, "lifetime_ps": 49, "percent_of_heat": 7.0}, {"branch": 2, "at": "q = (1/5, 0, 1/11)", "equivalent_wavevectors": 12, "frequency_cm-1": 26, "speed_km_per_s": 2.6, "lifetime_ps": 29, "percent_of_heat": 6.2}, {"branch": 1, "at": "q = (1/5, 0, 1/11)", "equivalent_wavevectors": 12, "frequency_cm-1": 23, "speed_km_per_s": 2.3, "lifetime_ps": 30, "percent_of_heat": 5.2}, {"branch": 1, "at": "q = (1/5, 0, 0)", "equivalent_wavevectors": 6, "frequency_cm-1": 21, "speed_km_per_s": 2.6, "lifetime_ps": 35, "percent_of_heat": 4.9}, {"branch": 3, "at": "q = (0, 0, 1/11)", "equivalent_wavevectors": 2, "frequency_cm-1": 24, "speed_km_per_s": 4.3, "lifetime_ps": 58, "percent_of_heat": 4.6}, {"branch": 2, "at": "q = (1/5, 0, 2/11)", "equivalent_wavevectors": 12, "frequency_cm-1": 35, "speed_km_per_s": 2.4, "lifetime_ps": 16, "percent_of_heat": 2.2}], "heat_capacity_weighted_anharmonic_linewidth_percent_of_frequency": 1.7, "cubic_forces_at_classical_thermal_displacements_percent_of_harmonic": 16, "four_phonon_percent_of_heat_carrying_phonons_scattering": 6, "tunnelling_percent_of_conductivity": 9}, "structure": {"cell": {"a": 9.862, "c": 5.689}, "sites": [["Dy", "6c", 0.1291, 0.3574, 0], ["Cu", "2a", 0, 0, 0.4563], ["Si", "2b", "1/3", "2/3", 0.5892], ["S", "2b", "1/3", "2/3", 0.2201], ["S", "6c", 0.0943, 0.257, 0.4721], ["S", "6c", 0.1067, 0.5833, 0.7378]], "relaxed_in": "r²SCAN", "starting_structure": "a calculated one from the Materials Project"}, "ground_state": {"method": "r²SCAN", "program": "our DFT code", "energy_above_hull_meV_per_atom": 0, "magnetic_order_without_4f_moments": "none"}, "notes_on_the_results": {"notes": ["The conductivity would be 7% higher without four-phonon scattering, and unchanged in the relaxation-time approximation.", "Our own correction for the longest sound waves, which phono3py's mesh samples poorly, gives 17% of the conductivity.", "The grains' walls are taken to scatter every phonon. The conductivity in grains includes 0.20 W/(m K) of tunnelling, which was calculated again with the walls' scattering added to the modes' widths. The values by axis within one grain include tunnelling.", "Tunnelling isn't calculated again for the mean values without four-phonon scattering and with one isotope of each element, but is held at 0.20 W/(m K).", "By the fitted force constants, the lowest optical mode at Γ is 48 cm⁻¹, moving the atoms mostly perpendicular to c, with 81% of its kinetic energy on Dy and 13% on S (10% on S2); and the lowest mode of the waves that double the cell, at M, is 45 cm⁻¹, with 67% of its kinetic energy on Dy, 20% on S (13% on S2) and 12% on Cu. A mode can be low because its atoms are heavy, so these shares needn't show which atom is held most loosely.", "A separate calculation of its harmonic spectrum, by frozen waves, found no imaginary mode at its own wavevectors."]}, "run_times": {"this_property": ["Drawing of randomly displaced supercells: 2 s on 4 vCPUs (AMD EPYC).", "Our DFT code, r²SCAN single point, 62 runs: from 12 s (72 atoms, 3 k-points) to 82 s (120 atoms, 9 k-points) on 16 vCPUs, summing to 31 min.", "Our DFT code, r²SCAN DFPT permittivity and Born charges with their ground state (24 atoms, 45 k-points, 288-point k-mesh for the field's response in a reduced basis): 7.0 min on 16 vCPUs (AMD EPYC).", "phono3py and FourPhonon, phonon Boltzmann transport with three-phonon scattering and randomly sampled four-phonon processes, after a fit of force constants to given forces (24 atoms, 275 three-phonon q-points): 7.1 min on 16 vCPUs (AMD EPYC).", "Together these used 12 vCPU-hours."]}}